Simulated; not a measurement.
{"formula": "Y2Pt3GaSn4", "space_group": "P-4m2", "property": "electric field gradients and quadrupole couplings", "method": {"name": "r²SCAN", "program": "dft", "known_error": "These runs use's own PAW data, which differ from the ground state's."}, "notes": ["The gradients are for atoms at rest. Vzz is the tensor's principal value of largest size. A coupling is the size of eQVzz/h, for the isotope's tabulated quadrupole moment Q (Stone, IAEA, INDC(NDS)-0833, 2021). A site's number counts its element's sites in the structure's order.", "Spin–orbit coupling is left out, which can move the gradients at and beside Pt and Sn. In our tests it moved some heavy elements' by next to nothing, and Bi's in Bi₂Se₃ by over half.", "The remaining notes are on the crystal's structure and ground state.", "r²SCAN puts grey tin, the reference for Sn, about 0.1 eV per atom too far below white tin, the metal (against the real difference in Mehl et al., arXiv:2010.07168). So a metal's formation energy can be about 0.1 eV too high for each Sn atom, as our fit to measured intermetallics also finds, with a wide scatter. That changes its energy above the hull only where elemental Sn is a competing phase."], "caution": "Some of these results are doubtful; see the notes after them.", "values": {"sites": {"Y": {"Vzz_1e21_V_per_m2": 4.68, "asymmetry": 0.03}, "Pt1": {"Vzz_1e21_V_per_m2": -14.3, "asymmetry": 0.0, "Vzz_axis": "along c"}, "Pt2": {"Vzz_1e21_V_per_m2": -11.8, "asymmetry": 0.18, "Vzz_axis": "along c (towards a neighbouring Sn)"}, "Ga": {"Vzz_1e21_V_per_m2": -5.56, "asymmetry": 0.0, "isotope": "69Ga", "quadrupole_coupling_size_MHz": 23.0, "highest_NQR_line_MHz": 11.5}, "Sn1": {"Vzz_1e21_V_per_m2": -9.87, "asymmetry": 0.0}, "Sn2": {"Vzz_1e21_V_per_m2": -10.9, "asymmetry": 0.0}, "Sn3": {"Vzz_1e21_V_per_m2": 8.6, "asymmetry": 0.68}}}, "structure": {"cell": {"a": 4.31, "c": 11.662}, "sites": [["Y", "2g", 0, 0.5, 0.2437], ["Pt", "1a", 0, 0, 0], ["Pt", "2g", 0, 0.5, 0.6405], ["Ga", "1b", 0.5, 0.5, 0], ["Sn", "1c", 0.5, 0.5, 0.5], ["Sn", "1d", 0, 0, 0.5], ["Sn", "2g", 0, 0.5, 0.8602]], "relaxed_in": "r²SCAN", "starting_structure": "a guess, made by putting other elements into a known structure and scaling its cell"}, "ground_state": {"method": "r²SCAN", "program": "dft", "energy_above_hull_meV_per_atom": 145, "magnetic_order": "none"}, "notes_on_the_results": {"notes": ["By Löwdin's projections in the DFT code, Pt1's d orbitals hold 9.12 electrons, and dxy + dx²−y² − (dxz + dyz)/2 − dz² is +0.06, with z along the axis of Vzz; Pt2's d orbitals hold 9.09 electrons, and dxy + dx²−y² − (dxz + dyz)/2 − dz² is +0.01, with z along the axis of Vzz. These counts move charge from anions to cations, so they compare only between sites with like neighbours, and to about 0.03 electron. A positive imbalance makes Vzz more positive, but uneven p orbitals, which aren't counted, often outweigh it.", "The gradient at Pt1 and Pt2 is what is left of large parts that cancel.", "At Y, Ga, Sn1, Sn2 and Sn3, a coarser mesh of k-points may change the gradient by up to a quarter, or by 0.04 × 10²¹ V/m² where it is small.", "We haven't compared a gradient at Pt1 and Pt2 with measurement, so the known error doesn't cover it."]}, "run_times": {"this_property": ["r²SCAN single point with electric field gradients (10 atoms, 1,960 k-points): 2.3 min on 4 vCPUs (Intel Xeon).", "r²SCAN single point with electric field gradients on a coarser k-mesh as a check (10 atoms, 864 k-points): 63 s on 4 vCPUs (Intel Xeon).", "r²SCAN single point (10 atoms, 384 k-points): 40 s on 4 vCPUs (AMD EPYC).", "Together these used 16 vCPU-minutes."]}}